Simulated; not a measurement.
{"property": "XPS core-level shifts at a defect", "host": "monoclinic HfO₂", "formula": "HfO2", "space_group": "P2_1/c", "defect": "Ca on a site of Hf next to W on a site of Hf", "symbol": "Ca_Hf–W_Hf(0)", "charge": 0, "series": ["Core-level shifts of Ca in monoclinic HfO₂", "Core-level shifts of W in monoclinic HfO₂", "Core-level shifts of the host's atoms around a guest on a site of Hf next to W on a site of Hf in monoclinic HfO₂"], "method": "Every value is calculated by DFT, and not measured, in the plane-wave PAW program VASP 6.6.1. The cell has 144 sites, on a lattice from r²SCAN in our DFT code, with one mean-value k-point, a cutoff of 410 eV and the PAW files Ca_sv, Hf_sv_GW, O and W_sv. The start is the lowest state of this charge in an earlier search of many sites, shapes and spins, in r²SCAN and HSE06. Its relaxation is in the meta-GGA r²SCAN, as a closed shell. That state's bonds, charges and core levels are used to choose at most three atoms, within 5.5 Å of the defect. On that structure, r²SCAN, the screened hybrid HSE06 and the GGA PBEsol give each one's binding energy as the difference of two total energies (ΔSCF), without and with a whole core hole. Its electron leaves the cell, the valence electrons relax, and the atoms and the other core electrons are held. The hole has no spin, and there is no spin–orbit coupling. Such an energy holds a constant of the PAW file, so only its shift is given, from a reference in the same supercell. Our own code aligns each cell with the perfect one by its far atoms' core levels, and takes out the potential of a charged defect's images, as Kumagai and Oba's point charges (Phys. Rev. B 89, 195205) in the crystal's calculated static permittivity. Bader charges are from critic2, with the smooth valence density summed in the whole density's basins, so they can differ from all-electron ones. The warm-ups start from neutral atoms' density, which in a charged cell draws a harmless warning from VASP's mixer (BRMIX).", "definitions": "A positive shift is to a higher binding energy. It's that between two peaks of one sample, with one Fermi level, in the limit of few defects. A defect that moves the Fermi level also moves all the peaks together, which isn't counted. A charged defect's own potential is counted, with no screening by free carriers or by a nearby defect of the other sign. The initial-state part is from the Kohn–Sham core level in the ground state, and the screening part is the rest, which is negative where the electrons screen the hole better than at the reference. The final state is the one that an SCF with a closed shell reached, and there are no satellites, widths or intensities. Few atoms lie beside a dilute defect, so a shift doesn't show that its peak could be seen. A small v is a vacancy.", "lab_check": "This method missed its lab check, whose mark was a mean miss of 25%. On 36 shifts of a host's atom with one or two known bonds changed, r²SCAN's mean miss was 0.63 eV, or 56% of the measured shifts' mean size (59% in HSE06 and 52% in PBEsol). Of the 34 that were measured at 0.3 eV or more, it gave 33 the right sign and 1 almost no shift, but it gave the smaller shift of Si–H in silicon the wrong sign. All are lines of O, C, Si, Ge or As, so no metal's line was checked, and none was measured at a lone defect in a bulk crystal. They are of the same bond at a surface, at an interface or in a film, where its strain, screening and charge differ. Our shift was too large in 13 of the 14 where our defect was charged (mostly O–H), and too small in 15 of the 22 where it was neutral. On 6 shifts between two forms of a guest, mostly in heavily doped or implanted samples, r²SCAN's mean miss was 2.55 eV (89%), with every sign right. Most of that miss is from two shifts in SiO₂ between forms of opposite charge, which it made about 2.5 times too large.", "known_error": "In our tests in r²SCAN, a cell about twice as large moved 35 shifts at 16 charged defects by a mean 0.02 eV (1.5% of their mean size) and at most 0.08, and 12 shifts at 6 neutral ones by a mean 0.04 eV (6%) and at most 0.15, at a deep defect in silicon. A cutoff of 600 eV with harder PAW files for the light elements moved 20 shifts by a mean 0.01 eV (0.7%). Like atoms' core levels in the perfect cells differ by up to 0.04 eV, and mostly by under 0.01, so a shift of under 0.1 eV means little. Searching 61 defects again, with three times the random moves, found a lower state at 7 of their 183 stable charges (4%).", "lines": [{"line": "Ca 2p", "atom": "Ca1", "which": "the defect's own Ca", "neighbours_in_r²SCAN": "7 O at 2.19 to 2.42 Å", "Bader_charge_in_r²SCAN_e": 1.57, "against": "the line of Ca_Hf(-2) in the same crystal", "shift_eV": {"r²SCAN": 0.65, "HSE06": 0.67, "PBEsol": 0.63}, "agreement_between_methods": "The three methods agree on the sign. They span 0.04 eV, or 6% of their mean size.", "parts_in_r²SCAN_eV": {"initial_state": 0.65, "screening": 0.0}, "alignment_and_images_included_in_r²SCAN_eV": 0.36, "reference_sites_in_r²SCAN": [{"neighbours": "7 O at 2.20 to 2.40 Å", "Bader_charge_e": 1.56}]}, {"line": "W 4f", "atom": "W2", "which": "the defect's own W", "neighbours_in_r²SCAN": "7 O at 1.83 to 2.23 Å", "Bader_charge_in_r²SCAN_e": 3.03, "against": "the line of W_Hf(+2) in the same crystal", "shift_eV": {"r²SCAN": -0.53, "HSE06": -0.55, "PBEsol": -0.52}, "agreement_between_methods": "The three methods agree on the sign. They span 0.03 eV, or 6% of their mean size.", "parts_in_r²SCAN_eV": {"initial_state": -0.59, "screening": 0.06}, "alignment_and_images_included_in_r²SCAN_eV": -0.43, "reference_sites_in_r²SCAN": [{"neighbours": "7 O at 1.87 to 2.19 Å", "Bader_charge_e": 3.05}]}, {"line": "O 1s", "atom": "O3", "which": "the O whose bonds the defect changes most, or one of several such, which is on or near a site of its own, 1.8 Å from the nearest part of the defect", "neighbours_in_r²SCAN": "1 W at 1.83 Å, 1 Hf at 2.19 Å and 1 Ca at 2.42 Å", "Bader_charge_in_r²SCAN_e": -1.11, "against": "the line of O on the same kind of site in the perfect crystal", "shift_eV": {"r²SCAN": 0.67, "HSE06": 0.71, "PBEsol": 0.62}, "shift_from_the_mean_line_of_all_its_sites_eV": {"r²SCAN": 0.43, "HSE06": 0.45, "PBEsol": 0.38}, "agreement_between_methods": "The three methods agree on the sign. They span 0.09 eV, or 13% of their mean size.", "parts_in_r²SCAN_eV": {"initial_state": 1.14, "screening": -0.47}, "alignment_and_images_included_in_r²SCAN_eV": -0.07, "reference_sites_in_r²SCAN": [{"share": 0.5, "neighbours": "4 Hf at 2.14 to 2.25 Å", "Bader_charge_e": -1.35, "shift_from_the_mean_eV": 0.24}, {"is_this_atom's": true, "share": 0.5, "neighbours": "3 Hf at 2.04 to 2.14 Å", "Bader_charge_e": -1.29, "shift_from_the_mean_eV": -0.24}]}], "structure_in_r²SCAN": {"shape": "One Ca lies on a 7-fold site of Hf, with 7 O at 2.19 to 2.42 Å. One W lies on a 7-fold site of Hf, with 7 O at 1.83 to 2.23 Å. Those two atoms are 3.31 Å apart.", "largest_force_eV_per_Å": 0.04, "triplet_above_the_closed_shell_at_this_structure_and_k_point_eV": 3.11, "nearest_and_most_shifted_atoms": {"columns": "atom, x, y and z (Å from the defect's middle), Bader charge (e), and initial-state shift (eV; Ca 2p, Hf 4f, O 1s and W 4f) from its own site in the perfect crystal, or for one of the defect's own atoms from its reference", "rows": ["Ca1 -1.213 0.208 -1.109 +1.57 +0.65", "W2 1.213 -0.208 1.109 +3.03 -0.59", "O3 -0.258 0.875 1.014 -1.11 +1.14", "O4 0.122 -1.609 1.760 -1.17 +1.25", "O5 0.723 -0.788 -0.640 -1.17 +0.59", "O6 1.909 1.206 2.428 -1.28 +0.54", "O7 2.864 -1.223 0.242 -1.30 +0.26", "O8 2.317 -1.174 2.691 -1.29 +0.52", "O9 -0.027 1.913 -1.809 -1.28 -0.70", "O10 2.301 1.344 -0.072 -1.32 +0.15", "O11 -1.945 -1.308 -2.597 -1.34 -0.49", "O12 -2.801 1.453 0.030 -1.35 -0.35", "O13 -2.371 -1.375 0.166 -1.33 -0.29", "O14 -2.432 1.381 -2.792 -1.35 -0.49", "Hf15 -3.435 -2.317 -1.517 +2.65 -0.10", "Hf16 -0.773 2.426 -3.658 +2.64 -0.23"]}, "references": {"Ca_Hf(-2)": "One Ca lies on a 7-fold site of Hf, with 7 O at 2.20 to 2.40 Å.", "W_Hf(+2)": "One W lies on a 7-fold site of Hf, with 7 O at 1.87 to 2.19 Å."}, "primitive_cell_Å": ["5.1136 0.0000 -0.0068", "0.0000 5.1816 0.0000", "-0.8647 0.0000 5.2237"], "supercell_matrix": [[-1, 2, -1], [1, 2, 1], [2, -1, -1]], "nearest_image_Å": 12.4}, "run_times": ["r²SCAN relaxation in VASP, with core levels and a triplet's single point, 3 runs (144 atoms): 676 to 991 s each on 16 vCPUs (Intel Xeon).", "r²SCAN relaxation of the perfect cell in VASP, with core levels and Bader charges (144 atoms): 341 s on 16 vCPUs (AMD EPYC).", "r²SCAN single point in VASP, and its Bader charges in critic2, 4 runs (144 atoms): 242 to 274 s each on 16 vCPUs (AMD EPYC, Intel Xeon).", "r²SCAN single points without a core hole and with each, in VASP, from a semilocal warm-up, 4 runs (144 atoms): 543 to 1,006 s each on 16 vCPUs (AMD EPYC, Intel Xeon).", "HSE06 single point without a core hole, in VASP, from a semilocal warm-up, 4 runs (144 atoms): 1,089 to 1,947 s each on 16 vCPUs (AMD EPYC, Intel Xeon).", "HSE06 single point with a core hole, in VASP, from a semilocal warm-up, 7 runs (144 atoms): 1,126 to 2,466 s each on 16 vCPUs (AMD EPYC, Intel Xeon).", "PBEsol single points without a core hole and with each, in VASP, from a semilocal warm-up, 4 runs (144 atoms): 336 to 758 s each on 16 vCPUs (AMD EPYC, Intel Xeon).", "PBEsol single point without a core hole, in VASP, from a semilocal warm-up (144 atoms): 222 s on 16 vCPUs (AMD EPYC)."]}